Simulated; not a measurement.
{"material": "TaRu on AlGaAs₂(001)", "family": "metallic compounds on III–V and II–VI semiconductors", "design": {"semiconductor": "AlGaAs2", "face": "(001)", "contact": "TaRu"}, "name": "TaRu on AlGaAs₂(001)", "semiconductor": "AlGaAs2", "semiconductor_face": "(001)", "contact": "TaRu", "contact_structure": "relaxed from COD 1523017", "contact_space_group": "P4/mmm", "spin": "none, so any magnetic order is left out", "terminating_element": null, "segregated_element": null, "method": "Periodic cells of alternating semiconductor and contact, each with two interfaces and its own orientation of the contact, which takes the strain. The learned potential PET-MAD chose each cell's endings and arrangement. Our DFT code then relaxed all but the semiconductor's middle in r²SCAN (PAW, 480 eV). A barrier joins r²SCAN's Fermi level to the bulk's HSE06 band edges through the electrostatic potential in that middle, with spin–orbit coupling in the valence edge. It and the interface energy are means of the cell's two interfaces. The interface energy is against the bulk semiconductor and the strained contact, whose strain energy is the learned potential's, at the chemical potentials given, which are in the middle of any range that is left free, and against the pure element for any added atoms. That with no reservoir has each cell at the potentials that favour it least, of those that the two crystals allow with the difference between the two mixed elements held as given. A relaxation has settled once its forces are under 0.12 eV/Å and the next step promises under 0.03 eV, or once they are under 0.35 eV/Å and two steps have gained under 0.03 eV.", "check_against_measurements": {"summary": "This method failed its comparison with measurements on such contacts. Against 47 published barriers of cleanly laid contacts on III–V crystals, nearly all pure metals and two on an antimony-covered face, it was 0.30 eV off (root mean square), and 0.19 eV too low on average. The difference between two contacts on one crystal was 0.22 eV off, which is worse than the 0.17 eV of predicting none, though the difference between two semiconductors under one metal did beat that. These compounds, the ordered alloys and interface energies are unchecked. So these values are this method's, and aren't known to be a real contact's.", "properties": {}}, "notes": ["arsenic's chemical potential is against its layers as r²SCAN relaxed them, which lie much further apart than in grey arsenic", "every interface is clean and at 0 K; the search lets the outer 3 to 4 Å of each crystal mix, which for a reactive metal can take up most or all of the contact, as that may be only 11 Å thick", "the search is short and can miss the lowest arrangement, and the barriers have no image lowering or band bending", "the k-mesh is shifted to leave out the zone's centre, so states at a band's very edge aren't sampled; a negative barrier means that the Fermi level lies in the band, and its size is rough", "VASP supplied the band edges' small steps from the k-mesh to the true extrema, and the spin–orbit shift", "the two mixed elements' chemical potentials differ as the energies of formation of AlAs and GaAs do, or as nearly as the contact allows", "AlGaAs₂ is an ordered crystal, which stands for the alloy with equal parts", "a parent compound's calculated gap is 0.2 to 0.4 eV too narrow, so this crystal's is probably narrower than the real alloy's"], "caution": "Some of these results are doubtful; see the notes after them.", "electron_barrier_eV": 0.96, "hole_barrier_eV": 0.78, "hse06_band_gap_eV": 1.74, "interface_energy_J_per_m2": 0.86, "interface_energy_with_no_reservoir_J_per_m2": 1.2, "values_are": "means over the cells", "cells_without_a_result": 0, "barrier_standard_error_eV": 0.11, "barrier_standard_error_is": "from these cells' scatter", "chemical_potentials_against_the_elements_eV": {"Al": -0.79, "Ga": -0.45, "As": -0.45, "Ta": -0.35, "Ru": -0.35}, "cells": [{"contact_face": "(001)", "contact_strains_percent": [-1.8, -1.8], "area_angstrom2": 80.6, "formula": "Al22As41Ga20Ru45Ta36", "electron_barrier_eV": 1.19, "hole_barrier_eV": 0.55, "interface_energy_J_per_m2": 0.85, "rough_electron_barriers_at_the_semiconductors_upper_and_lower_faces_from_the_field_in_its_middle_eV": [1.06, 1.31], "k_mesh": [4, 4, 1], "largest_force_eV_per_angstrom": 0.404, "relaxation_settled": false, "thickest_mixed_layer_angstrom": 0.0, "contact_atoms": 81, "contact_atoms_over_3.6_angstrom_from_the_semiconductors": 45, "structure_from_the_learned_potential": {"lattice_angstrom": [[4.015, 8.029, 0.0], [-8.029, 4.015, 0.0], [0.24, -3.255, 38.172]], "species": ["Ta", "Ta", "Ta", "Ta", "Ta", "Ta", "Ta", "Ta", "Ta", "Ru", "Ru", "Ru", "Ru", "Ru", "Ru", "Ru", "Ru", "Ru", "Al", "Al", "Al", "As", "As", "Al", "As", "Al", "Al", "As", "As", "As", "As", "As", "Ga", "Ga", "Ga", "Ga", "Ga", "As", "As", "As", "As", "As", "Al", "Al", "Al", "Al", "Al", "As", "As", "As", "As", "As", "Ga", "Ga", "Ga", "Ga", "Ga", "As", "As", "As", "As", "As", "Al", "Al", "Al", "Al", "Al", "As", "As", "As", "As", "As", "Ga", "Ga", "Ga", "Ga", "Ga", "As", "As", "As", "As", "As", "Al", "Al", "Al", "Al", "Al", "As", "As", "As", "As", "As", "Ga", "Ga", "Ga", "Ga", "Al", "Ga", "As", "As", "As", "Ru", "Ru", "Ru", "Ru", "Ru", "Ru", "Ru", "Ru", "Ru", "Ta", "Ta", "Ta", "Ta", "Ta", "Ta", "Ta", "Ta", "Ta", "Ru", "Ru", "Ru", "Ru", "Ru", "Ru", "Ru", "Ru", "Ru", "Ta", "Ta", "Ta", "Ta", "Ta", "Ta", "Ta", "Ta", "Ta", "Ru", "Ru", "Ru", "Ru", "Ru", "Ru", "Ru", "Ru", "Ru", "Ta", "Ta", "Ta", "Ta", "Ta", "Ta", "Ta", "Ta", "Ta", "Ru", "Ru", "Ru", "Ru", "Ru", "Ru", "Ru", "Ru", "Ru"], "cartesian_positions_angstrom": [[-2.075, 7.965, -13.787], [-4.87, 2.591, -13.746], [-3.487, 5.379, -13.747], [-0.803, 4.146, -13.828], [-7.672, 3.998, -13.788], [0.444, 6.691, -13.813], [-6.277, 6.758, -13.768], [-5.081, 9.447, -13.723], [-2.294, 1.193, -13.739], [-2.886, 10.009, -12.276], [-5.594, 4.681, -12.23], [-0.239, 2.053, -12.305], [-4.22, 7.384, -12.232], [-2.881, 3.342, -12.204], [-1.509, 6.029, -11.976], [-0.21, 8.62, -11.89], [2.438, 7.414, -11.887], [1.104, 4.67, -11.831], [-3.627, 5.364, -10.701], [-4.954, 2.714, -10.661], [-7.53, 4.041, -10.664], [-0.969, 3.93, -10.691], [-2.366, 8.099, -10.651], [-4.839, 9.374, -10.581], [0.564, 6.659, -10.494], [-6.166, 6.523, -10.457], [-2.084, 1.524, -10.365], [-0.013, 1.874, -8.66], [-3.864, 2.039, -8.555], [-3.775, 10.035, -8.502], [-4.3, 6.019, -8.472], [-0.536, 6.102, -8.387], [0.07, 4.016, -7.18], [-3.946, 8.042, -7.114], [-4.008, 4.023, -7.09], [3.996, 8.001, -7.078], [-0.037, 8.08, -7.087], [-6.023, 3.996, -5.653], [2.042, 4.012, -5.697], [1.985, 8.04, -5.669], [-1.963, 4.017, -5.697], [-2.005, 8.036, -5.625], [-2.007, 10.037, -4.256], [-6.022, 6.022, -4.256], [2.007, 6.022, -4.256], [-2.007, 2.007, -4.256], [-2.007, 6.022, -4.256], [0.0, 10.037, -2.844], [-4.015, 6.022, -2.844], [-4.015, 10.037, -2.844], [0.0, 2.007, -2.844], [0.0, 6.022, -2.844], [-4.015, 4.015, -1.422], [-4.015, 8.029, -1.422], [0.0, 0.0, -1.422], [0.0, 4.015, -1.422], [0.0, 8.029, -1.422], [-6.022, 4.015, 0.0], [2.007, 4.015, 0.0], [2.007, 8.029, 0.0], [-2.007, 4.015, 0.0], [-2.007, 8.029, 0.0], [-2.007, 10.037, 1.411], [-6.022, 6.022, 1.411], [2.007, 6.022, 1.411], [-2.007, 2.007, 1.411], [-2.007, 6.022, 1.411], [0.0, 10.037, 2.822], [-4.015, 6.022, 2.822], [-4.015, 10.037, 2.822], [0.0, 2.007, 2.822], [0.0, 6.022, 2.822], [-4.015, 4.015, 4.245], [-4.015, 8.029, 4.245], [0.0, 0.0, 4.245], [0.0, 4.015, 4.245], [0.0, 8.029, 4.245], [-6.049, 3.936, 5.715], [1.944, 4.008, 5.658], [2.051, 8.019, 5.758], [-1.992, 4.034, 5.644], [-1.975, 8.009, 5.609], [-6.119, 5.988, 7.048], [-1.984, 6.045, 7.055], [-1.986, 2.083, 7.125], [-1.905, 9.901, 7.146], [1.906, 5.967, 7.192], [-4.099, 6.569, 8.309], [-3.976, 9.095, 8.37], [-3.949, 2.54, 8.41], [-0.131, 6.027, 8.583], [0.004, 2.046, 8.622], [-0.599, 7.476, 10.58], [0.65, 3.348, 10.745], [-4.677, 6.227, 10.738], [-3.364, 8.806, 10.749], [-3.331, 2.056, 10.702], [-0.615, 0.867, 10.754], [-6.045, 3.485, 10.788], [-1.958, 4.731, 10.831], [2.043, 6.086, 10.862], [1.369, 8.104, 12.142], [-2.613, 6.764, 12.182], [-1.328, 9.469, 12.131], [-5.333, 8.135, 12.36], [-4.027, 4.121, 12.176], [-3.982, 10.812, 12.367], [0.014, 5.43, 12.376], [-1.376, 2.789, 12.369], [-6.656, 5.419, 12.408], [-0.659, 7.516, 13.96], [-3.217, 8.75, 13.932], [-3.413, 2.064, 13.938], [-4.58, 6.076, 13.933], [-0.716, 0.738, 13.924], [2.006, 6.171, 13.955], [0.672, 3.439, 13.904], [-5.903, 3.38, 13.977], [-2.075, 4.819, 13.974], [-4.011, 4.123, 15.869], [-1.343, 2.765, 15.506], [-6.684, 5.441, 15.494], [-1.298, 9.442, 15.893], [1.389, 8.094, 15.819], [-3.973, 10.78, 15.556], [-2.678, 6.776, 15.872], [0.002, 5.444, 15.521], [-5.333, 8.126, 15.471], [-3.203, 2.115, 17.421], [-0.534, 0.845, 17.433], [-6.127, 3.502, 17.436], [-0.59, 7.333, 17.428], [2.031, 5.962, 17.436], [-3.451, 8.844, 17.434], [-1.822, 4.686, 17.431], [0.678, 3.439, 17.44], [-4.874, 6.218, 17.429], [-4.01, 4.123, 18.958], [-1.345, 2.775, 19.356], [-6.685, 5.425, 19.389], [-1.294, 9.441, 18.935], [1.403, 8.094, 18.996], [-3.962, 10.776, 19.343], [-2.684, 6.774, 18.963], [-0.004, 5.455, 19.359], [-5.329, 8.136, 19.393], [-3.432, 2.047, 20.902], [-0.756, 0.719, 20.925], [-5.868, 3.346, 20.929], [-0.669, 7.565, 20.902], [1.996, 6.21, 20.936], [-3.178, 8.729, 20.93], [-2.126, 4.84, 20.903], [0.672, 3.44, 20.912], [-4.569, 6.061, 20.906], [-4.003, 4.131, 22.831], [-1.347, 2.779, 22.48], [-6.681, 5.431, 22.468], [-1.299, 9.452, 22.886], [1.38, 8.105, 22.837], [-3.988, 10.783, 22.641], [-2.683, 6.776, 22.816], [-0.007, 5.456, 22.486], [-5.344, 8.123, 22.478]]}, "structure_relaxed_in_r2scan": {"lattice_angstrom": [[4.015, 8.029, 0.0], [-8.029, 4.015, 0.0], [0.359, -2.97, 37.98]], "species": ["Ta", "Ta", "Ta", "Ta", "Ta", "Ta", "Ta", "Ta", "Ta", "Ru", "Ru", "Ru", "Ru", "Ru", "Ru", "Ru", "Ru", "Ru", "Al", "Al", "Al", "As", "As", "Al", "As", "Al", "Al", "As", "As", "As", "As", "As", "Ga", "Ga", "Ga", "Ga", "Ga", "As", "As", "As", "As", "As", "Al", "Al", "Al", "Al", "Al", "As", "As", "As", "As", "As", "Ga", "Ga", "Ga", "Ga", "Ga", "As", "As", "As", "As", "As", "Al", "Al", "Al", "Al", "Al", "As", "As", "As", "As", "As", "Ga", "Ga", "Ga", "Ga", "Ga", "As", "As", "As", "As", "As", "Al", "Al", "Al", "Al", "Al", "As", "As", "As", "As", "As", "Ga", "Ga", "Ga", "Ga", "Al", "Ga", "As", "As", "As", "Ru", "Ru", "Ru", "Ru", "Ru", "Ru", "Ru", "Ru", "Ru", "Ta", "Ta", "Ta", "Ta", "Ta", "Ta", "Ta", "Ta", "Ta", "Ru", "Ru", "Ru", "Ru", "Ru", "Ru", "Ru", "Ru", "Ru", "Ta", "Ta", "Ta", "Ta", "Ta", "Ta", "Ta", "Ta", "Ta", "Ru", "Ru", "Ru", "Ru", "Ru", "Ru", "Ru", "Ru", "Ru", "Ta", "Ta", "Ta", "Ta", "Ta", "Ta", "Ta", "Ta", "Ta", "Ru", "Ru", "Ru", "Ru", "Ru", "Ru", "Ru", "Ru", "Ru"], "cartesian_positions_angstrom": [[-2.164, 8.021, -13.761], [-4.942, 2.675, -13.784], [-3.589, 5.411, -13.763], [-0.949, 4.162, -13.92], [-7.744, 4.054, -13.807], [0.356, 6.72, -13.822], [-6.359, 6.804, -13.799], [-5.127, 9.486, -13.752], [-2.409, 1.263, -13.802], [-2.969, 10.068, -12.272], [-5.686, 4.746, -12.213], [-0.36, 2.116, -12.376], [-4.316, 7.447, -12.204], [-2.974, 3.398, -12.186], [-1.616, 6.057, -11.966], [-0.324, 8.682, -11.877], [2.344, 7.48, -11.914], [0.999, 4.722, -11.879], [-3.718, 5.404, -10.687], [-5.071, 2.784, -10.652], [-7.63, 4.123, -10.7], [-1.014, 3.936, -10.665], [-2.438, 8.129, -10.612], [-4.936, 9.452, -10.584], [0.464, 6.708, -10.537], [-6.249, 6.603, -10.489], [-2.148, 1.537, -10.393], [0.042, 1.956, -8.645], [-3.882, 2.029, -8.594], [-3.879, 10.018, -8.486], [-4.293, 6.016, -8.44], [-0.648, 6.088, -8.393], [0.068, 4.053, -7.152], [-3.956, 8.037, -7.08], [-3.987, 4.015, -7.087], [4.019, 8.024, -7.088], [-0.045, 8.066, -7.101], [-6.009, 3.991, -5.662], [2.036, 4.012, -5.676], [1.987, 8.043, -5.689], [-1.967, 4.017, -5.683], [-2.001, 8.04, -5.62], [-2.007, 10.037, -4.256], [-6.022, 6.022, -4.256], [2.007, 6.022, -4.256], [-2.007, 2.007, -4.256], [-2.007, 6.022, -4.256], [0.0, 10.037, -2.844], [-4.015, 6.022, -2.844], [-4.015, 10.037, -2.844], [0.0, 2.007, -2.844], [0.0, 6.022, -2.844], [-4.015, 4.015, -1.422], [-4.015, 8.029, -1.422], [0.0, 0.0, -1.422], [0.0, 4.015, -1.422], [0.0, 8.029, -1.422], [-6.022, 4.015, 0.0], [2.007, 4.015, 0.0], [2.007, 8.029, 0.0], [-2.007, 4.015, 0.0], [-2.007, 8.029, 0.0], [-2.007, 10.037, 1.411], [-6.022, 6.022, 1.411], [2.007, 6.022, 1.411], [-2.007, 2.007, 1.411], [-2.007, 6.022, 1.411], [0.0, 10.037, 2.822], [-4.015, 6.022, 2.822], [-4.015, 10.037, 2.822], [0.0, 2.007, 2.822], [0.0, 6.022, 2.822], [-4.015, 4.015, 4.245], [-4.015, 8.029, 4.245], [0.0, 0.0, 4.245], [0.0, 4.015, 4.245], [0.0, 8.029, 4.245], [-6.033, 3.955, 5.699], [1.943, 4.038, 5.654], [2.045, 8.0, 5.733], [-2.013, 4.033, 5.675], [-1.964, 7.993, 5.612], [-6.105, 6.019, 7.021], [-1.982, 6.044, 7.115], [-1.98, 2.035, 7.086], [-1.962, 9.929, 7.08], [1.908, 5.979, 7.216], [-4.099, 6.667, 8.293], [-3.978, 9.171, 8.353], [-3.965, 1.992, 8.449], [-0.112, 6.087, 8.715], [0.008, 2.131, 8.553], [-0.578, 7.954, 10.438], [0.707, 3.586, 10.565], [-4.677, 6.46, 10.696], [-3.291, 9.094, 10.717], [-3.351, 2.398, 10.738], [-0.616, 1.085, 10.705], [-5.99, 3.764, 10.7], [-2.099, 4.982, 10.717], [2.189, 6.492, 10.749], [1.353, 8.411, 12.214], [-2.577, 7.029, 12.115], [-1.318, 9.768, 12.246], [-5.316, 8.433, 12.219], [-3.997, 4.4, 12.292], [-3.961, 11.117, 12.271], [0.054, 5.713, 11.955], [-1.334, 3.098, 12.185], [-6.616, 5.723, 12.313], [-0.647, 7.684, 13.85], [-3.277, 9.071, 13.853], [-3.307, 2.423, 13.9], [-4.578, 6.434, 13.86], [-0.656, 1.103, 13.83], [1.944, 6.409, 13.873], [0.657, 3.831, 13.806], [-5.959, 3.749, 13.951], [-1.892, 5.123, 13.982], [-3.969, 4.429, 15.637], [-1.287, 3.082, 15.571], [-6.66, 5.79, 15.4], [-1.3, 9.781, 15.602], [1.373, 8.443, 15.498], [-4.007, 11.116, 15.377], [-2.625, 7.102, 15.668], [0.071, 5.759, 15.744], [-5.312, 8.436, 15.42], [-3.226, 2.366, 17.28], [-0.574, 1.037, 17.32], [-6.14, 3.831, 17.297], [-0.559, 7.782, 17.284], [2.167, 6.456, 17.392], [-3.422, 9.185, 17.275], [-1.919, 5.051, 17.337], [0.789, 3.676, 17.339], [-4.752, 6.495, 17.286], [-3.988, 4.42, 18.78], [-1.308, 3.092, 19.077], [-6.647, 5.757, 19.209], [-1.3, 9.796, 18.795], [1.374, 8.444, 19.09], [-3.959, 11.118, 19.265], [-2.631, 7.118, 18.783], [0.042, 5.774, 19.007], [-5.299, 8.451, 19.191], [-3.414, 2.477, 20.754], [-0.665, 1.101, 20.755], [-5.844, 3.693, 20.787], [-0.728, 7.848, 20.737], [2.021, 6.458, 20.775], [-3.163, 9.039, 20.772], [-2.075, 5.166, 20.724], [0.692, 3.776, 20.72], [-4.516, 6.382, 20.762], [-3.951, 4.453, 22.653], [-1.305, 3.113, 22.338], [-6.638, 5.77, 22.317], [-1.273, 9.787, 22.65], [1.399, 8.447, 22.438], [-3.968, 11.118, 22.416], [-2.637, 7.099, 22.638], [0.032, 5.781, 22.324], [-5.316, 8.446, 22.326]]}}, {"contact_face": "(001)", "contact_strains_percent": [4.2, 4.2], "area_angstrom2": 80.6, "formula": "Al23As42Ga21Ru40Ta32", "electron_barrier_eV": 1.0, "hole_barrier_eV": 0.74, "interface_energy_J_per_m2": 0.93, "k_mesh": [4, 4, 1], "largest_force_eV_per_angstrom": 0.096, "relaxation_settled": true, "thickest_mixed_layer_angstrom": 0.0, "contact_atoms": 72, "contact_atoms_over_3.6_angstrom_from_the_semiconductors": 40, "structure_from_the_learned_potential": {"lattice_angstrom": [[4.015, 8.029, 0.0], [-8.029, 4.015, 0.0], [4.679, 1.286, 37.363]], "species": ["Ru", "Ru", "Ru", "Ru", "Ru", "Ru", "Ru", "Ru", "Ta", "Ta", "Ta", "Ta", "Ta", "Ta", "Ta", "Ta", "Ru", "Ru", "Ru", "Ru", "Ru", "Ru", "Ru", "Ru", "As", "As", "As", "Al", "Al", "Al", "Ga", "Al", "Al", "Al", "As", "As", "As", "As", "As", "Ga", "Ga", "Ga", "Ga", "Ga", "As", "As", "As", "As", "As", "Al", "Al", "Al", "Al", "Al", "As", "As", "As", "As", "As", "Ga", "Ga", "Ga", "Ga", "Ga", "As", "As", "As", "As", "As", "Al", "Al", "Al", "Al", "Al", "As", "As", "As", "As", "As", "Ga", "Ga", "Ga", "Ga", "Ga", "As", "As", "As", "As", "As", "Al", "Al", "Al", "Al", "Al", "As", "As", "As", "As", "As", "Ga", "Ga", "Ga", "Ga", "Ga", "Al", "Al", "As", "As", "As", "As", "Ru", "Ru", "Ru", "Ru", "Ru", "Ru", "Ru", "Ru", "Ta", "Ta", "Ta", "Ta", "Ta", "Ta", "Ta", "Ta", "Ru", "Ru", "Ru", "Ru", "Ru", "Ru", "Ru", "Ru", "Ta", "Ta", "Ta", "Ta", "Ta", "Ta", "Ta", "Ta", "Ru", "Ru", "Ru", "Ru", "Ru", "Ru", "Ru", "Ru", "Ta", "Ta", "Ta", "Ta", "Ta", "Ta", "Ta", "Ta"], "cartesian_positions_angstrom": [[-4.144, 5.653, -15.449], [-7.164, 4.678, -15.444], [-0.126, 3.639, -15.434], [-3.198, 2.617, -15.467], [-1.173, 6.65, -15.412], [-5.145, 8.651, -15.385], [1.808, 7.684, -15.398], [-2.19, 9.643, -15.389], [-5.164, 3.656, -13.841], [-2.153, 4.643, -13.844], [-1.191, 1.643, -13.874], [-6.11, 6.656, -13.841], [-4.19, 10.683, -13.829], [0.866, 5.635, -13.798], [-3.105, 7.659, -13.755], [-0.269, 8.625, -13.743], [-4.239, 5.563, -12.435], [-3.106, 2.629, -12.47], [-7.248, 4.712, -12.403], [-0.075, 3.598, -12.383], [-1.118, 6.365, -12.308], [1.821, 7.653, -12.301], [-5.181, 8.647, -12.289], [-2.265, 10.005, -12.265], [-2.849, 7.915, -11.075], [-1.965, 4.215, -10.893], [-5.449, 3.98, -10.843], [-1.077, 1.624, -10.826], [-4.406, 10.726, -10.831], [0.935, 5.595, -10.79], [0.109, 8.757, -10.832], [-6.28, 6.597, -10.639], [-1.986, 9.979, -9.514], [-2.024, 6.176, -9.486], [0.086, 2.051, -8.664], [-4.268, 6.095, -8.59], [0.219, 9.894, -8.515], [0.141, 6.009, -8.442], [-4.13, 10.141, -8.439], [-4.036, 4.08, -7.17], [-0.046, 3.961, -7.135], [0.069, 0.124, -7.127], [-4.078, 7.996, -7.083], [0.07, 8.024, -6.998], [-5.997, 4.012, -5.675], [1.955, 4.009, -5.663], [2.09, 8.045, -5.642], [-2.038, 4.008, -5.706], [-2.02, 8.024, -5.681], [-2.007, 10.037, -4.256], [-6.022, 6.022, -4.256], [2.007, 6.022, -4.256], [-2.007, 2.007, -4.256], [-2.007, 6.022, -4.256], [0.0, 10.037, -2.844], [-4.015, 6.022, -2.844], [-4.015, 10.037, -2.844], [0.0, 2.007, -2.844], [0.0, 6.022, -2.844], [-4.015, 4.015, -1.422], [-4.015, 8.029, -1.422], [0.0, 0.0, -1.422], [0.0, 4.015, -1.422], [0.0, 8.029, -1.422], [-6.022, 4.015, 0.0], [2.007, 4.015, 0.0], [2.007, 8.029, 0.0], [-2.007, 4.015, 0.0], [-2.007, 8.029, 0.0], [-2.007, 10.037, 1.411], [-6.022, 6.022, 1.411], [2.007, 6.022, 1.411], [-2.007, 2.007, 1.411], [-2.007, 6.022, 1.411], [0.0, 10.037, 2.822], [-4.015, 6.022, 2.822], [-4.015, 10.037, 2.822], [0.0, 2.007, 2.822], [0.0, 6.022, 2.822], [-4.015, 4.015, 4.245], [-4.015, 8.029, 4.245], [0.0, 0.0, 4.245], [0.0, 4.015, 4.245], [0.0, 8.029, 4.245], [-6.054, 4.049, 5.69], [2.002, 3.979, 5.667], [2.043, 8.014, 5.655], [-1.987, 4.038, 5.714], [-2.027, 8.009, 5.675], [2.088, 5.996, 7.038], [-2.198, 10.034, 7.034], [-1.853, 1.981, 7.062], [-6.026, 6.037, 7.169], [-2.064, 6.052, 7.162], [-4.029, 2.081, 8.104], [0.064, 5.954, 8.397], [-4.071, 6.208, 8.634], [-4.125, 9.694, 8.618], [0.085, 1.872, 8.689], [0.011, 8.132, 9.397], [-3.702, 11.702, 9.932], [-3.872, 3.988, 9.519], [0.151, 5.087, 10.701], [-4.522, 6.955, 11.064], [0.48, 2.176, 11.142], [-5.228, 9.812, 11.169], [-2.118, 4.324, 11.152], [1.546, 8.783, 11.262], [-1.626, 7.967, 11.245], [-1.515, 11.365, 11.17], [-4.502, 11.888, 12.558], [1.517, 4.027, 12.603], [-5.622, 5.247, 12.694], [0.545, 6.882, 12.671], [-1.549, 2.534, 12.718], [-2.567, 6.204, 12.709], [-3.448, 8.946, 12.737], [-0.44, 9.618, 12.71], [-3.528, 3.963, 13.804], [-0.6, 4.845, 13.914], [-2.405, 11.016, 13.922], [0.476, 1.917, 14.114], [-4.504, 7.048, 14.137], [2.542, 5.965, 14.115], [-1.423, 7.942, 14.308], [1.494, 8.792, 14.34], [1.48, 3.866, 15.693], [-1.559, 2.96, 15.666], [-2.581, 5.869, 15.667], [-5.494, 5.01, 15.717], [-4.336, 11.962, 15.653], [-0.535, 10.209, 15.624], [0.414, 6.612, 15.656], [-3.478, 9.014, 15.738], [0.416, 1.889, 17.251], [-2.485, 10.958, 17.228], [-3.511, 3.921, 17.21], [1.399, 8.839, 17.268], [2.481, 6.019, 17.214], [-4.457, 7.016, 17.258], [-1.346, 7.987, 17.282], [-0.544, 4.889, 17.229], [1.506, 3.857, 18.79], [-5.533, 5.001, 18.809], [-2.536, 5.905, 18.794], [-1.515, 2.942, 18.822], [3.594, 7.946, 18.825], [-3.52, 8.984, 18.812], [-0.55, 10.172, 18.823], [0.521, 6.68, 18.835], [0.46, 1.902, 20.41], [-2.488, 10.958, 20.408], [-3.518, 3.945, 20.415], [1.448, 8.908, 20.244], [2.531, 5.935, 20.352], [-4.477, 6.959, 20.368], [-1.414, 7.979, 20.237], [-0.532, 4.902, 20.396]]}, "structure_relaxed_in_r2scan": {"lattice_angstrom": [[4.015, 8.029, 0.0], [-8.029, 4.015, 0.0], [4.656, 1.281, 37.326]], "species": ["Ru", "Ru", "Ru", "Ru", "Ru", "Ru", "Ru", "Ru", "Ta", "Ta", "Ta", "Ta", "Ta", "Ta", "Ta", "Ta", "Ru", "Ru", "Ru", "Ru", "Ru", "Ru", "Ru", "Ru", "As", "As", "As", "Al", "Al", "Al", "Ga", "Al", "Al", "Al", "As", "As", "As", "As", "As", "Ga", "Ga", "Ga", "Ga", "Ga", "As", "As", "As", "As", "As", "Al", "Al", "Al", "Al", "Al", "As", "As", "As", "As", "As", "Ga", "Ga", "Ga", "Ga", "Ga", "As", "As", "As", "As", "As", "Al", "Al", "Al", "Al", "Al", "As", "As", "As", "As", "As", "Ga", "Ga", "Ga", "Ga", "Ga", "As", "As", "As", "As", "As", "Al", "Al", "Al", "Al", "Al", "As", "As", "As", "As", "As", "Ga", "Ga", "Ga", "Ga", "Ga", "Al", "Al", "As", "As", "As", "As", "Ru", "Ru", "Ru", "Ru", "Ru", "Ru", "Ru", "Ru", "Ta", "Ta", "Ta", "Ta", "Ta", "Ta", "Ta", "Ta", "Ru", "Ru", "Ru", "Ru", "Ru", "Ru", "Ru", "Ru", "Ta", "Ta", "Ta", "Ta", "Ta", "Ta", "Ta", "Ta", "Ru", "Ru", "Ru", "Ru", "Ru", "Ru", "Ru", "Ru", "Ta", "Ta", "Ta", "Ta", "Ta", "Ta", "Ta", "Ta"], "cartesian_positions_angstrom": [[-4.111, 5.634, -15.503], [-7.104, 4.684, -15.448], [-0.07, 3.66, -15.41], [-3.1, 2.619, -15.482], [-1.107, 6.67, -15.422], [-5.134, 8.672, -15.414], [1.909, 7.678, -15.438], [-2.178, 9.632, -15.378], [-5.074, 3.639, -13.865], [-2.102, 4.703, -13.872], [-1.112, 1.621, -13.857], [-6.067, 6.674, -13.851], [-4.09, 10.632, -13.768], [0.922, 5.683, -13.739], [-3.08, 7.69, -13.811], [-0.258, 8.609, -13.703], [-4.195, 5.512, -12.456], [-3.002, 2.677, -12.481], [-7.117, 4.736, -12.4], [-0.116, 3.569, -12.39], [-1.107, 6.269, -12.215], [1.932, 7.724, -12.33], [-5.295, 8.5, -12.214], [-2.142, 10.111, -12.161], [-2.822, 7.941, -11.206], [-1.918, 4.15, -10.819], [-5.374, 4.06, -10.766], [-0.969, 1.596, -10.835], [-4.36, 10.692, -10.868], [0.945, 5.615, -10.783], [0.27, 8.935, -10.822], [-6.237, 6.668, -10.6], [-1.982, 10.019, -9.514], [-2.023, 6.202, -9.563], [0.101, 2.062, -8.661], [-4.24, 6.103, -8.597], [0.19, 9.874, -8.467], [0.116, 6.016, -8.449], [-4.137, 10.142, -8.449], [-4.033, 4.093, -7.162], [-0.052, 3.976, -7.129], [0.073, 0.126, -7.126], [-4.073, 8.003, -7.084], [0.065, 7.989, -6.981], [-5.993, 4.013, -5.673], [1.957, 4.015, -5.665], [2.092, 8.041, -5.639], [-2.039, 4.01, -5.697], [-2.026, 8.021, -5.674], [-2.007, 10.037, -4.256], [-6.022, 6.022, -4.256], [2.007, 6.022, -4.256], [-2.007, 2.007, -4.256], [-2.007, 6.022, -4.256], [0.0, 10.037, -2.844], [-4.015, 6.022, -2.844], [-4.015, 10.037, -2.844], [0.0, 2.007, -2.844], [0.0, 6.022, -2.844], [-4.015, 4.015, -1.422], [-4.015, 8.029, -1.422], [0.0, 0.0, -1.422], [0.0, 4.015, -1.422], [0.0, 8.029, -1.422], [-6.022, 4.015, 0.0], [2.007, 4.015, 0.0], [2.007, 8.029, 0.0], [-2.007, 4.015, 0.0], [-2.007, 8.029, 0.0], [-2.007, 10.037, 1.411], [-6.022, 6.022, 1.411], [2.007, 6.022, 1.411], [-2.007, 2.007, 1.411], [-2.007, 6.022, 1.411], [0.0, 10.037, 2.822], [-4.015, 6.022, 2.822], [-4.015, 10.037, 2.822], [0.0, 2.007, 2.822], [0.0, 6.022, 2.822], [-4.015, 4.015, 4.245], [-4.015, 8.029, 4.245], [0.0, 0.0, 4.245], [0.0, 4.015, 4.245], [0.0, 8.029, 4.245], [-6.052, 4.062, 5.674], [2.001, 3.978, 5.662], [2.038, 8.014, 5.648], [-1.985, 4.044, 5.702], [-2.026, 8.011, 5.662], [2.096, 5.999, 7.04], [-2.21, 10.047, 7.011], [-1.846, 1.982, 7.05], [-6.024, 6.034, 7.176], [-2.056, 6.056, 7.161], [-4.032, 2.117, 8.054], [0.068, 5.961, 8.4], [-4.062, 6.233, 8.637], [-4.105, 9.683, 8.602], [0.078, 1.854, 8.686], [0.015, 8.168, 9.346], [-3.698, 11.675, 9.951], [-3.88, 4.004, 9.518], [0.137, 5.176, 10.751], [-4.515, 6.959, 11.081], [0.507, 2.225, 11.108], [-5.23, 9.799, 11.205], [-2.114, 4.328, 11.146], [1.539, 8.778, 11.227], [-1.613, 7.984, 11.207], [-1.507, 11.336, 11.159], [-4.533, 11.885, 12.56], [1.522, 4.021, 12.628], [-5.654, 5.25, 12.663], [0.585, 6.88, 12.706], [-1.509, 2.536, 12.714], [-2.482, 6.223, 12.714], [-3.387, 8.933, 12.736], [-0.396, 9.589, 12.685], [-3.495, 3.959, 13.797], [-0.572, 4.857, 13.978], [-2.386, 11.029, 13.937], [0.504, 1.921, 14.11], [-4.467, 7.011, 14.088], [2.575, 5.953, 14.145], [-1.373, 7.951, 14.338], [1.512, 8.825, 14.332], [1.538, 3.858, 15.712], [-1.504, 2.924, 15.699], [-2.532, 5.909, 15.687], [-5.471, 5.015, 15.703], [-4.342, 12.016, 15.689], [-0.525, 10.201, 15.656], [0.522, 6.59, 15.747], [-3.48, 8.98, 15.736], [0.515, 1.92, 17.246], [-2.468, 10.963, 17.211], [-3.482, 3.937, 17.181], [1.39, 8.806, 17.272], [2.544, 6.002, 17.262], [-4.431, 6.993, 17.229], [-1.307, 7.999, 17.263], [-0.526, 4.848, 17.213], [1.546, 3.824, 18.791], [-5.453, 5.014, 18.808], [-2.517, 5.906, 18.804], [-1.492, 2.918, 18.801], [3.742, 8.06, 18.804], [-3.505, 8.927, 18.814], [-0.531, 10.22, 18.797], [0.509, 6.584, 18.779], [0.509, 1.915, 20.45], [-2.474, 10.97, 20.394], [-3.478, 3.928, 20.416], [1.462, 8.862, 20.172], [2.546, 5.975, 20.303], [-4.441, 6.974, 20.374], [-1.365, 7.968, 20.2], [-0.494, 4.862, 20.382]]}}, {"contact_face": "(100)", "contact_strains_percent": [4.2, -6.3], "area_angstrom2": 80.6, "formula": "Al24As42Ga20Ru40Ta32", "electron_barrier_eV": 0.98, "hole_barrier_eV": 0.76, "interface_energy_J_per_m2": 0.89, "rough_electron_barriers_at_the_semiconductors_upper_and_lower_faces_from_the_field_in_its_middle_eV": [0.85, 1.1], "k_mesh": [4, 4, 1], "largest_force_eV_per_angstrom": 0.109, "relaxation_settled": true, "thickest_mixed_layer_angstrom": 0.0, "contact_atoms": 72, "contact_atoms_over_3.6_angstrom_from_the_semiconductors": 40, "structure_from_the_learned_potential": {"lattice_angstrom": [[4.015, 8.029, 0.0], [-8.029, 4.015, 0.0], [-1.974, 5.918, 37.309]], "species": ["Ru", "Ru", "Ru", "Ru", "Ru", "Ru", "Ru", "Ru", "Ta", "Ta", "Ta", "Ta", "Ta", "Ta", "Ta", "Ta", "Ru", "Ru", "Ru", "Ru", "Ru", "Ru", "Ru", "Ru", "As", "As", "As", "Al", "Al", "Al", "Al", "Al", "Al", "Al", "As", "As", "As", "As", "As", "Ga", "Ga", "Ga", "Ga", "Ga", "As", "As", "As", "As", "As", "Al", "Al", "Al", "Al", "Al", "As", "As", "As", "As", "As", "Ga", "Ga", "Ga", "Ga", "Ga", "As", "As", "As", "As", "As", "Al", "Al", "Al", "Al", "Al", "As", "As", "As", "As", "As", "Ga", "Ga", "Ga", "Ga", "Ga", "As", "As", "As", "As", "As", "Al", "Al", "Al", "Al", "Al", "As", "As", "As", "As", "As", "Ga", "Ga", "Ga", "Ga", "Ga", "Al", "Al", "As", "As", "As", "As", "Ru", "Ru", "Ru", "Ru", "Ru", "Ru", "Ru", "Ru", "Ta", "Ta", "Ta", "Ta", "Ta", "Ta", "Ta", "Ta", "Ru", "Ru", "Ru", "Ru", "Ru", "Ru", "Ru", "Ru", "Ta", "Ta", "Ta", "Ta", "Ta", "Ta", "Ta", "Ta", "Ru", "Ru", "Ru", "Ru", "Ru", "Ru", "Ru", "Ru", "Ta", "Ta", "Ta", "Ta", "Ta", "Ta", "Ta", "Ta"], "cartesian_positions_angstrom": [[-4.831, 5.352, -15.453], [-3.829, 2.359, -15.456], [-7.824, 4.366, -15.425], [-0.796, 3.446, -15.424], [-2.826, 9.376, -15.413], [-5.851, 8.423, -15.377], [1.21, 7.428, -15.356], [-1.818, 6.397, -15.359], [-6.831, 6.399, -13.857], [-1.796, 1.408, -13.811], [-2.841, 4.376, -13.832], [-5.805, 3.255, -13.785], [-3.825, 7.397, -13.806], [-4.795, 10.411, -13.81], [0.166, 5.501, -13.801], [-0.798, 8.35, -13.728], [-4.955, 5.37, -12.447], [-3.646, 2.452, -12.413], [-7.776, 4.391, -12.405], [-0.74, 3.454, -12.376], [-5.854, 8.426, -12.296], [1.468, 7.524, -12.247], [-2.895, 9.321, -12.266], [-2.14, 6.261, -12.201], [-0.739, 7.999, -11.082], [-5.978, 3.754, -10.876], [-2.589, 4.085, -10.828], [1.152, 2.429, -10.824], [0.401, 5.454, -10.865], [-4.138, 7.299, -10.832], [-4.826, 10.375, -10.786], [-1.645, 1.434, -10.635], [-1.933, 9.727, -9.591], [-2.082, 6.077, -9.483], [-0.038, 1.962, -8.677], [-3.753, 1.944, -8.578], [-4.281, 6.198, -8.494], [-4.066, 10.037, -8.443], [0.086, 5.922, -8.451], [-4.012, 3.955, -7.173], [-7.965, 4.06, -7.144], [-0.068, 3.893, -7.135], [0.072, 8.074, -7.081], [-4.081, 8.051, -6.975], [-5.992, 4.021, -5.696], [1.92, 4.005, -5.636], [2.072, 8.03, -5.67], [-2.035, 4.019, -5.685], [-1.984, 8.032, -5.674], [-2.007, 10.037, -4.256], [-6.022, 6.022, -4.256], [2.007, 6.022, -4.256], [-2.007, 2.007, -4.256], [-2.007, 6.022, -4.256], [0.0, 10.037, -2.844], [-4.015, 6.022, -2.844], [-4.015, 10.037, -2.844], [0.0, 2.007, -2.844], [0.0, 6.022, -2.844], [-4.015, 4.015, -1.422], [-4.015, 8.029, -1.422], [0.0, 0.0, -1.422], [0.0, 4.015, -1.422], [0.0, 8.029, -1.422], [-6.022, 4.015, 0.0], [2.007, 4.015, 0.0], [2.007, 8.029, 0.0], [-2.007, 4.015, 0.0], [-2.007, 8.029, 0.0], [-2.007, 10.037, 1.411], [-6.022, 6.022, 1.411], [2.007, 6.022, 1.411], [-2.007, 2.007, 1.411], [-2.007, 6.022, 1.411], [0.0, 10.037, 2.822], [-4.015, 6.022, 2.822], [-4.015, 10.037, 2.822], [0.0, 2.007, 2.822], [0.0, 6.022, 2.822], [-4.015, 4.015, 4.245], [-4.015, 8.029, 4.245], [0.0, 0.0, 4.245], [0.0, 4.015, 4.245], [0.0, 8.029, 4.245], [-6.042, 3.992, 5.685], [2.005, 4.061, 5.646], [2.037, 8.01, 5.694], [-1.995, 4.032, 5.694], [-2.024, 7.986, 5.685], [-6.059, 6.062, 6.996], [-1.886, 2.014, 7.066], [-2.086, 9.985, 7.077], [1.986, 6.012, 7.143], [-1.982, 6.015, 7.161], [0.028, 9.821, 8.271], [-4.096, 6.14, 8.415], [0.016, 5.869, 8.614], [0.136, 2.277, 8.574], [-4.096, 9.996, 8.632], [-4.139, 3.909, 9.291], [0.014, 0.165, 9.689], [0.073, 7.947, 9.89], [-4.283, 7.084, 10.727], [0.256, 5.162, 11.032], [-4.723, 9.956, 11.116], [0.968, 2.416, 11.081], [-2.001, 7.966, 11.186], [-5.765, 3.458, 11.189], [-2.702, 4.29, 11.241], [-2.13, 1.146, 11.263], [0.098, 0.323, 12.34], [1.274, 7.031, 12.556], [-5.854, 8.174, 12.524], [-4.877, 5.338, 12.629], [-1.71, 5.998, 12.677], [-0.868, 3.231, 12.661], [-2.673, 9.768, 12.7], [-3.831, 2.61, 12.737], [-0.784, 8.266, 13.815], [-3.695, 7.409, 13.85], [-4.8, 10.305, 14.014], [-1.907, 1.207, 13.974], [0.224, 5.182, 14.075], [-6.85, 6.23, 14.084], [-2.871, 4.293, 14.281], [-5.792, 3.456, 14.355], [-5.78, 8.365, 15.624], [1.181, 7.215, 15.662], [-1.713, 6.357, 15.639], [-2.756, 9.275, 15.626], [0.007, 0.238, 15.577], [-4.689, 5.646, 15.596], [-3.781, 2.027, 15.637], [-0.812, 3.227, 15.681], [-6.761, 6.172, 17.169], [-5.716, 3.414, 17.251], [-2.955, 4.24, 17.253], [-1.79, 1.262, 17.198], [-4.715, 10.341, 17.193], [-3.76, 7.348, 17.182], [-0.796, 8.304, 17.18], [0.172, 5.196, 17.204], [-5.816, 8.364, 18.746], [-4.774, 5.571, 18.807], [-1.747, 6.309, 18.764], [-0.761, 3.252, 18.77], [-7.93, 4.27, 18.802], [-2.786, 9.274, 18.768], [-3.732, 2.058, 18.777], [1.205, 7.209, 18.75], [-6.796, 6.241, 20.334], [-5.729, 3.358, 20.179], [-2.87, 4.247, 20.22], [-1.799, 1.264, 20.363], [-4.755, 10.315, 20.328], [-3.755, 7.33, 20.372], [-0.788, 8.309, 20.348], [0.188, 5.238, 20.351]]}, "structure_relaxed_in_r2scan": {"lattice_angstrom": [[4.015, 8.029, 0.0], [-8.029, 4.015, 0.0], [-1.983, 6.224, 37.208]], "species": ["Ru", "Ru", "Ru", "Ru", "Ru", "Ru", "Ru", "Ru", "Ta", "Ta", "Ta", "Ta", "Ta", "Ta", "Ta", "Ta", "Ru", "Ru", "Ru", "Ru", "Ru", "Ru", "Ru", "Ru", "As", "As", "As", "Al", "Al", "Al", "Al", "Al", "Al", "Al", "As", "As", "As", "As", "As", "Ga", "Ga", "Ga", "Ga", "Ga", "As", "As", "As", "As", "As", "Al", "Al", "Al", "Al", "Al", "As", "As", "As", "As", "As", "Ga", "Ga", "Ga", "Ga", "Ga", "As", "As", "As", "As", "As", "Al", "Al", "Al", "Al", "Al", "As", "As", "As", "As", "As", "Ga", "Ga", "Ga", "Ga", "Ga", "As", "As", "As", "As", "As", "Al", "Al", "Al", "Al", "Al", "As", "As", "As", "As", "As", "Ga", "Ga", "Ga", "Ga", "Ga", "Al", "Al", "As", "As", "As", "As", "Ru", "Ru", "Ru", "Ru", "Ru", "Ru", "Ru", "Ru", "Ta", "Ta", "Ta", "Ta", "Ta", "Ta", "Ta", "Ta", "Ru", "Ru", "Ru", "Ru", "Ru", "Ru", "Ru", "Ru", "Ta", "Ta", "Ta", "Ta", "Ta", "Ta", "Ta", "Ta", "Ru", "Ru", "Ru", "Ru", "Ru", "Ru", "Ru", "Ru", "Ta", "Ta", "Ta", "Ta", "Ta", "Ta", "Ta", "Ta"], "cartesian_positions_angstrom": [[-4.801, 5.209, -15.421], [-3.723, 2.22, -15.453], [-7.771, 4.251, -15.422], [-0.725, 3.343, -15.42], [-2.792, 9.263, -15.393], [-5.848, 8.338, -15.414], [1.315, 7.365, -15.403], [-1.778, 6.274, -15.405], [-6.776, 6.303, -13.797], [-1.665, 1.328, -13.778], [-2.774, 4.315, -13.825], [-5.761, 3.091, -13.786], [-3.837, 7.28, -13.811], [-4.781, 10.312, -13.809], [0.207, 5.448, -13.857], [-0.769, 8.23, -13.816], [-4.878, 5.128, -12.382], [-3.618, 2.29, -12.477], [-7.663, 4.231, -12.415], [-0.704, 3.499, -12.368], [-5.865, 8.372, -12.329], [1.51, 7.528, -12.206], [-2.878, 9.196, -12.254], [-2.162, 6.256, -12.109], [-0.725, 8.03, -11.14], [-6.152, 4.149, -10.507], [-2.777, 4.082, -10.926], [1.059, 2.538, -10.809], [0.397, 5.459, -10.891], [-4.16, 7.257, -10.835], [-4.785, 10.304, -10.803], [-1.79, 1.388, -10.557], [-1.951, 9.843, -9.731], [-2.108, 5.982, -9.494], [-0.1, 1.959, -8.664], [-3.786, 1.951, -8.609], [-4.271, 6.192, -8.454], [-4.036, 10.025, -8.442], [0.064, 5.911, -8.465], [-4.01, 3.96, -7.166], [-7.984, 4.036, -7.122], [-0.068, 3.903, -7.109], [0.055, 8.065, -7.11], [-4.05, 8.063, -6.973], [-5.997, 4.019, -5.688], [1.937, 4.008, -5.64], [2.049, 8.027, -5.672], [-2.045, 4.016, -5.67], [-1.972, 8.036, -5.666], [-2.007, 10.037, -4.256], [-6.022, 6.022, -4.256], [2.007, 6.022, -4.256], [-2.007, 2.007, -4.256], [-2.007, 6.022, -4.256], [0.0, 10.037, -2.844], [-4.015, 6.022, -2.844], [-4.015, 10.037, -2.844], [0.0, 2.007, -2.844], [0.0, 6.022, -2.844], [-4.015, 4.015, -1.422], [-4.015, 8.029, -1.422], [0.0, 0.0, -1.422], [0.0, 4.015, -1.422], [0.0, 8.029, -1.422], [-6.022, 4.015, 0.0], [2.007, 4.015, 0.0], [2.007, 8.029, 0.0], [-2.007, 4.015, 0.0], [-2.007, 8.029, 0.0], [-2.007, 10.037, 1.411], [-6.022, 6.022, 1.411], [2.007, 6.022, 1.411], [-2.007, 2.007, 1.411], [-2.007, 6.022, 1.411], [0.0, 10.037, 2.822], [-4.015, 6.022, 2.822], [-4.015, 10.037, 2.822], [0.0, 2.007, 2.822], [0.0, 6.022, 2.822], [-4.015, 4.015, 4.245], [-4.015, 8.029, 4.245], [0.0, 0.0, 4.245], [0.0, 4.015, 4.245], [0.0, 8.029, 4.245], [-6.033, 3.99, 5.678], [2.007, 4.078, 5.639], [2.033, 8.005, 5.676], [-2.009, 4.022, 5.684], [-2.022, 8.012, 5.67], [-6.076, 6.064, 6.982], [-1.908, 1.996, 7.066], [-2.068, 9.997, 7.102], [1.995, 6.03, 7.158], [-1.996, 6.027, 7.123], [0.036, 9.784, 8.323], [-4.103, 6.163, 8.387], [-0.014, 5.902, 8.565], [0.11, 2.29, 8.538], [-4.073, 10.019, 8.642], [-4.061, 3.923, 9.259], [0.067, 0.178, 9.704], [0.091, 7.896, 10.013], [-4.396, 7.097, 10.69], [0.307, 5.215, 10.954], [-4.571, 9.876, 11.15], [0.929, 2.493, 11.037], [-2.141, 8.154, 11.121], [-5.676, 3.664, 11.136], [-2.504, 4.416, 11.099], [-2.112, 1.337, 11.272], [0.071, 0.44, 12.318], [1.33, 7.124, 12.376], [-5.936, 8.22, 12.47], [-4.91, 5.482, 12.658], [-1.63, 6.176, 12.582], [-0.851, 3.424, 12.634], [-2.498, 10.012, 12.698], [-3.73, 2.835, 12.642], [-0.68, 8.456, 13.73], [-3.622, 7.646, 13.618], [-4.723, 10.428, 13.924], [-1.854, 1.379, 13.976], [0.306, 5.398, 13.99], [-6.828, 6.364, 14.088], [-2.814, 4.55, 14.168], [-5.703, 3.65, 14.413], [-5.749, 8.514, 15.567], [1.24, 7.403, 15.594], [-1.663, 6.538, 15.57], [-2.712, 9.491, 15.59], [0.029, 0.377, 15.575], [-4.584, 5.811, 15.625], [-3.724, 2.252, 15.623], [-0.758, 3.456, 15.631], [-6.697, 6.327, 17.141], [-5.684, 3.654, 17.224], [-2.88, 4.45, 17.161], [-1.761, 1.465, 17.162], [-4.733, 10.485, 17.113], [-3.678, 7.591, 17.061], [-0.741, 8.479, 17.081], [0.246, 5.402, 17.12], [-5.73, 8.534, 18.692], [-4.584, 5.78, 18.69], [-1.691, 6.523, 18.702], [-0.712, 3.531, 18.7], [-8.016, 4.378, 18.7], [-2.727, 9.473, 18.711], [-3.719, 2.219, 18.71], [1.21, 7.377, 18.702], [-6.744, 6.401, 20.165], [-5.71, 3.61, 20.036], [-2.81, 4.436, 20.159], [-1.764, 1.462, 20.303], [-4.746, 10.502, 20.267], [-3.694, 7.546, 20.296], [-0.722, 8.495, 20.293], [0.254, 5.405, 20.285]]}}, {"contact_face": "(111)", "contact_strains_percent": [0.0, -6.8], "area_angstrom2": 64.5, "formula": "Al16As32Ga16Ru30Ta24", "electron_barrier_eV": 0.66, "hole_barrier_eV": 1.08, "interface_energy_J_per_m2": 0.76, "rough_electron_barriers_at_the_semiconductors_upper_and_lower_faces_from_the_field_in_its_middle_eV": [0.77, 0.54], "k_mesh": [4, 4, 1], "largest_force_eV_per_angstrom": 0.078, "relaxation_settled": true, "thickest_mixed_layer_angstrom": 0.9, "contact_atoms": 54, "contact_atoms_over_3.6_angstrom_from_the_semiconductors": 28, "structure_from_the_learned_potential": {"lattice_angstrom": [[8.029, 0.0, 0.0], [0.0, 8.029, 0.0], [-3.629, 0.0, 34.878]], "species": ["Ta", "Ta", "Ta", "Ta", "Ru", "Ru", "Ru", "Ru", "Ta", "Ta", "Ta", "Ta", "Ru", "Ru", "Ru", "Ru", "Al", "Al", "Al", "Al", "Ru", "Ru", "As", "As", "As", "As", "Ga", "Ga", "Ga", "Ga", "As", "As", "As", "As", "Al", "Al", "Al", "Al", "As", "As", "As", "As", "Ga", "Ga", "Ga", "Ga", "As", "As", "As", "As", "Al", "Al", "Al", "Al", "As", "As", "As", "As", "Ga", "Ga", "Ga", "Ga", "As", "As", "As", "As", "Al", "Al", "Al", "Al", "As", "As", "As", "As", "Ga", "Ga", "Ga", "Ga", "As", "As", "As", "As", "Ru", "Ru", "Ru", "Ru", "Ta", "Ta", "Ta", "Ta", "Ru", "Ru", "Ru", "Ru", "Ta", "Ta", "Ta", "Ta", "Ru", "Ru", "Ru", "Ru", "Ta", "Ta", "Ta", "Ta", "Ru", "Ru", "Ru", "Ru", "Ta", "Ta", "Ta", "Ta", "Ru", "Ru", "Ru", "Ru"], "cartesian_positions_angstrom": [[3.735, 0.785, -14.014], [7.751, 3.218, -14.017], [7.706, 6.826, -13.999], [3.69, 5.21, -14.002], [2.446, 2.981, -13.205], [6.459, 1.025, -13.206], [6.121, 5.025, -12.957], [2.104, 7.009, -12.956], [0.89, 1.135, -12.112], [4.905, 2.871, -12.112], [0.865, 4.87, -11.993], [4.88, 7.161, -11.994], [3.523, 4.961, -11.28], [7.538, 7.076, -11.28], [7.384, 3.025, -11.099], [3.371, 0.981, -11.1], [6.201, 5.135, -10.345], [2.182, 6.9, -10.346], [2.128, 3.074, -10.365], [6.139, 0.933, -10.366], [4.79, 2.984, -9.472], [0.779, 1.026, -9.474], [0.245, 6.405, -8.871], [4.265, 5.632, -8.873], [3.176, 1.277, -8.66], [7.187, 2.726, -8.658], [4.061, 3.811, -7.161], [8.081, 0.201, -7.162], [-0.015, 4.358, -7.065], [4.006, 7.684, -7.063], [6.056, 0.004, -5.751], [6.002, 4.063, -5.635], [1.992, -0.048, -5.636], [2.038, 4.01, -5.752], [6.022, 6.022, -4.256], [6.022, 2.007, -4.256], [2.007, 6.022, -4.256], [2.007, 2.007, -4.256], [0.0, 6.022, -2.844], [0.0, 2.007, -2.844], [4.015, 6.022, -2.844], [4.015, 2.007, -2.844], [0.0, 0.0, -1.422], [0.0, 4.015, -1.422], [4.015, 0.0, -1.422], [4.015, 4.015, -1.422], [6.022, 0.0, 0.0], [6.022, 4.015, 0.0], [2.007, 0.0, 0.0], [2.007, 4.015, 0.0], [6.022, 6.022, 1.411], [6.022, 2.007, 1.411], [2.007, 6.022, 1.411], [2.007, 2.007, 1.411], [0.0, 6.022, 2.822], [0.0, 2.007, 2.822], [4.015, 6.022, 2.822], [4.015, 2.007, 2.822], [0.0, 0.0, 4.245], [0.0, 4.015, 4.245], [4.015, 0.0, 4.245], [4.015, 4.015, 4.245], [6.022, -0.015, 5.68], [6.023, 3.991, 5.679], [2.008, 0.016, 5.68], [2.007, 4.021, 5.682], [5.952, 5.995, 7.084], [1.936, 6.042, 7.085], [6.075, 1.989, 7.1], [2.059, 2.017, 7.104], [3.926, 5.732, 8.482], [7.94, 6.295, 8.487], [4.078, 1.684, 8.511], [0.06, 2.315, 8.514], [4.098, 3.663, 9.914], [0.079, 0.335, 9.922], [4.141, 7.63, 10.006], [0.124, 4.394, 10.013], [5.994, 4.877, 11.334], [1.989, 7.156, 11.34], [6.242, 1.144, 11.536], [2.236, 2.865, 11.535], [5.19, 7.023, 12.266], [1.177, 5.009, 12.269], [0.74, 0.997, 12.483], [4.752, 3.007, 12.488], [7.435, 3.27, 13.027], [3.419, 0.738, 13.034], [7.545, 6.806, 13.155], [3.529, 5.231, 13.163], [6.252, 1.019, 14.039], [2.237, 2.985, 14.041], [5.905, 4.999, 14.35], [1.889, 7.033, 14.354], [0.608, 1.228, 15.108], [0.596, 4.776, 15.086], [4.624, 2.777, 15.109], [4.612, 7.257, 15.087], [7.386, 7.021, 15.903], [3.033, 1.006, 16.213], [7.046, 2.999, 16.215], [3.371, 5.012, 15.906], [1.775, 3.205, 17.028], [5.78, 5.226, 17.01], [1.766, 6.809, 17.011], [5.79, 0.799, 17.029], [0.513, 0.987, 17.86], [4.529, 3.018, 17.86], [0.165, 5.012, 18.117], [4.178, 7.022, 18.119], [2.925, 4.826, 18.941], [6.94, 7.207, 18.939], [2.923, 1.206, 18.947], [6.939, 2.8, 18.948], [1.325, 3.014, 20.024], [5.682, 5.013, 19.789], [1.668, 7.022, 19.788], [5.341, 0.992, 20.023]]}, "structure_relaxed_in_r2scan": {"lattice_angstrom": [[8.029, 0.0, 0.0], [0.0, 8.029, 0.0], [-3.691, -0.001, 34.837]], "species": ["Ta", "Ta", "Ta", "Ta", "Ru", "Ru", "Ru", "Ru", "Ta", "Ta", "Ta", "Ta", "Ru", "Ru", "Ru", "Ru", "Al", "Al", "Al", "Al", "Ru", "Ru", "As", "As", "As", "As", "Ga", "Ga", "Ga", "Ga", "As", "As", "As", "As", "Al", "Al", "Al", "Al", "As", "As", "As", "As", "Ga", "Ga", "Ga", "Ga", "As", "As", "As", "As", "Al", "Al", "Al", "Al", "As", "As", "As", "As", "Ga", "Ga", "Ga", "Ga", "As", "As", "As", "As", "Al", "Al", "Al", "Al", "As", "As", "As", "As", "Ga", "Ga", "Ga", "Ga", "As", "As", "As", "As", "Ru", "Ru", "Ru", "Ru", "Ta", "Ta", "Ta", "Ta", "Ru", "Ru", "Ru", "Ru", "Ta", "Ta", "Ta", "Ta", "Ru", "Ru", "Ru", "Ru", "Ta", "Ta", "Ta", "Ta", "Ru", "Ru", "Ru", "Ru", "Ta", "Ta", "Ta", "Ta", "Ru", "Ru", "Ru", "Ru"], "cartesian_positions_angstrom": [[3.695, 0.859, -14.036], [7.71, 3.152, -14.036], [7.742, 6.855, -14.008], [3.728, 5.185, -14.008], [2.355, 3.012, -13.084], [6.37, 0.999, -13.084], [6.197, 5.03, -12.93], [2.183, 7.01, -12.93], [0.898, 1.061, -12.1], [4.913, 2.95, -12.1], [0.913, 4.943, -12.022], [4.928, 7.097, -12.022], [3.51, 4.974, -11.189], [7.524, 7.066, -11.188], [7.467, 3.014, -11.128], [3.452, 0.996, -11.128], [6.233, 5.096, -10.308], [2.218, 6.944, -10.308], [2.113, 3.086, -10.336], [6.127, 0.925, -10.336], [4.878, 2.951, -9.454], [0.863, 1.06, -9.454], [0.287, 6.403, -8.831], [4.302, 5.638, -8.832], [3.226, 1.302, -8.663], [7.24, 2.709, -8.663], [4.046, 3.816, -7.167], [8.061, 0.197, -7.167], [-0.013, 4.372, -7.088], [4.002, 7.67, -7.088], [6.04, 0.01, -5.743], [6.005, 4.06, -5.642], [1.991, -0.045, -5.642], [2.025, 4.004, -5.743], [6.022, 6.022, -4.256], [6.022, 2.007, -4.256], [2.007, 6.022, -4.256], [2.007, 2.007, -4.256], [0.0, 6.022, -2.844], [0.0, 2.007, -2.844], [4.015, 6.022, -2.844], [4.015, 2.007, -2.844], [0.0, 0.0, -1.422], [0.0, 4.015, -1.422], [4.015, 0.0, -1.422], [4.015, 4.015, -1.422], [6.022, 0.0, 0.0], [6.022, 4.015, 0.0], [2.007, 0.0, 0.0], [2.007, 4.015, 0.0], [6.022, 6.022, 1.411], [6.022, 2.007, 1.411], [2.007, 6.022, 1.411], [2.007, 2.007, 1.411], [0.0, 6.022, 2.822], [0.0, 2.007, 2.822], [4.015, 6.022, 2.822], [4.015, 2.007, 2.822], [0.0, 0.0, 4.245], [0.0, 4.015, 4.245], [4.015, 0.0, 4.245], [4.015, 4.015, 4.245], [6.025, -0.013, 5.667], [6.028, 4.002, 5.672], [2.013, 0.01, 5.672], [2.01, 4.025, 5.667], [5.998, 6.006, 7.096], [1.984, 6.035, 7.096], [6.069, 1.99, 7.096], [2.054, 2.021, 7.096], [3.985, 5.716, 8.503], [7.999, 6.323, 8.504], [4.069, 1.708, 8.513], [0.054, 2.301, 8.514], [4.163, 3.654, 9.98], [0.148, 0.354, 9.98], [4.177, 7.652, 9.974], [0.162, 4.386, 9.975], [6.093, 4.956, 11.442], [2.079, 7.081, 11.442], [6.222, 1.166, 11.509], [2.207, 2.842, 11.51], [5.087, 7.069, 12.256], [1.072, 4.969, 12.256], [0.775, 0.95, 12.436], [4.789, 3.058, 12.436], [7.421, 3.164, 13.179], [3.406, 0.844, 13.18], [7.503, 6.835, 13.174], [3.489, 5.203, 13.174], [6.2, 0.997, 14.015], [2.185, 3.011, 14.015], [5.919, 5.031, 14.278], [1.904, 7.006, 14.278], [0.575, 1.17, 15.144], [0.611, 4.82, 15.145], [4.589, 2.838, 15.144], [4.626, 7.218, 15.145], [7.344, 7.034, 15.89], [3.022, 1.004, 16.155], [7.036, 3.004, 16.155], [3.329, 5.003, 15.89], [1.752, 3.164, 17.043], [5.745, 5.206, 17.016], [1.731, 6.832, 17.016], [5.767, 0.844, 17.043], [0.44, 0.984, 17.868], [4.454, 3.024, 17.868], [0.152, 5.003, 18.093], [4.167, 7.034, 18.093], [2.873, 4.865, 18.933], [6.888, 7.172, 18.933], [2.87, 1.164, 18.93], [6.884, 2.844, 18.93], [1.285, 3.017, 20.044], [5.602, 5.009, 19.806], [1.587, 7.028, 19.806], [5.3, 0.992, 20.044]]}}], "notes_on_the_results": {"notes": ["the relaxation of cell 1 stopped before it had settled, so those values aren't a fully relaxed interface's", "the search could add or remove atoms at the chemical potentials given, as if from a reservoir, and the interface energy includes what that gained; had the two crystals been their only source, with pure elements left over or the alloy's proportions shifted, the same cells would give 1.20 J/m², or less if those elements reacted in turn", "the learned potential has this contact's own cell up to 4% from r²SCAN's, so its choice of cells, and the strain energy that the interface energy rests on, are less sure", "along (001) this ordered alloy is a stack of pure planes, and the search tried only three of each face's four endings, so which parent compound's layer meets the contact, and a surplus of up to a plane, may come from that limit or from only a slight preference"]}, "run_times": ["structure search with the learned potential PET-MAD, 8 runs (115 to 193 atoms): 476 to 813 s each on 16 vCPUs (AMD EPYC, Intel Xeon).", "r²SCAN relaxation in our DFT code, 4 runs (118 to 164 atoms): 275 to 1,496 s each on 16 vCPUs (AMD EPYC, Intel Xeon).", "r²SCAN single point in our DFT code (164 atoms): 360 s on 60 vCPUs (AMD EPYC).", "r²SCAN single point in our DFT code, 2 runs (158 atoms): 155 to 288 s each on 60 vCPUs (AMD EPYC, Intel Xeon).", "r²SCAN single point in our DFT code (118 atoms): 156 s on 16 vCPUs (AMD EPYC)."]}